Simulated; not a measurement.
{"series": "on several surfaces: Hf(MeCp)₂Me(OMe) binds at X–H and loses MeCp as MeCpH", "what_changes": "the surface", "about": "These values are gathered from the members' own records, and the series may have further members that aren't given here. A pair of members is compared in the methods that have both. The methods disagree on it if two put it in opposite orders, each by more than any stated margin, and it's otherwise too close to tell if one is within that margin. Signs are counted likewise. A percentage is null where the mean size is within the margin. Agreement between methods doesn't show that they're right.", "quantities": [{"quantity": "the barrier from the lowest earlier minimum on the surface to the saddle, in eV", "methods_and_checks": ["Plane-wave PAW DFT on slabs in the DFT code, with no zero-point terms. A learned potential proposed the structures, r²SCAN+rVV10 converged them, and any other method is a single point on those. This sort of step missed our check against measurements. Against 4 measured apparent activation energies, of silanes with silica's OH and of water with Al–CH₃, with zero-point terms added, r²SCAN+rVV10 was off by 0.27 eV on average (31% of their mean size), and too low in 2. On the same structures the error was 0.26 eV (30%) in HSE06-D3(BJ), 0.28 eV (33%) in rev-vdW-DF2, 0.48 eV (56%) in RPBE. Of 5 differences over 0.3 eV between those cases, r²SCAN+rVV10 had the right sign in 3, and was off by 0.45 eV (55%) on average. One reference was measured in supercritical CO₂, and one is our slope through two measured rates. No barrier of a metal precursor, or on a nitride, was checked. As a rough test of energies, one molecule's ligand exchanges in r²SCAN+rVV10 released this share of a whole cycle's measured heat, which includes the film's condensation: 72% for Al₂O₃. RPBE has no dispersion term, so can put a state that dispersion binds, as it does a large adsorbed molecule, far too high. The methods' agreement is therefore also counted without it."], "members": [{"member": "hydroxylated monoclinic HfO₂(-111), with 2.3 terminal OH and 2.3 bridging OH per nm²", "note": "Its own record lists a doubt. Its largest rise ends at a product far above its lowest.", "r²SCAN+rVV10": 0.59, "HSE06-D3(BJ)": 0.57, "rev-vdW-DF2": 0.56, "RPBE": 0.67, "ωB97M-V": 0.91}, {"member": "α-cristobalite SiO₂(101) with 4.9 single silanols per nm²", "r²SCAN+rVV10": 1.22, "HSE06-D3(BJ)": 1.25, "rev-vdW-DF2": 1.22, "RPBE": 1.44, "ωB97M-V": 1.32}], "agreement": {"margin": 0.03, "all methods but RPBE": {"on_each_member's_sign": {"agree": 2, "disagree": 0}, "on_each_pair's_order": {"agree": 1, "disagree": 0}}, "all methods": {"on_each_member's_sign": {"agree": 2, "disagree": 0}, "on_each_pair's_order": {"agree": 1, "disagree": 0}}, "HSE06-D3(BJ) against r²SCAN+rVV10": {"on_each_member's_sign": {"agree": 2, "disagree": 0}, "on_each_pair's_order": {"agree": 1, "disagree": 0}, "mean_difference": 0.005, "mean_absolute_difference_as_percent_of_the_mean_size": 2.8, "mean_absolute_difference_in_changes_between_members_as_percent_of_their_mean_size": 7.9}, "rev-vdW-DF2 against r²SCAN+rVV10": {"on_each_member's_sign": {"agree": 2, "disagree": 0}, "on_each_pair's_order": {"agree": 1, "disagree": 0}, "mean_difference": -0.015, "mean_absolute_difference_as_percent_of_the_mean_size": 1.7, "mean_absolute_difference_in_changes_between_members_as_percent_of_their_mean_size": 4.8}, "ωB97M-V against r²SCAN+rVV10": {"on_each_member's_sign": {"agree": 2, "disagree": 0}, "on_each_pair's_order": {"agree": 1, "disagree": 0}, "mean_difference": 0.21, "mean_absolute_difference_as_percent_of_the_mean_size": 23.2, "mean_absolute_difference_in_changes_between_members_as_percent_of_their_mean_size": 34.9}, "RPBE against r²SCAN+rVV10": {"on_each_member's_sign": {"agree": 2, "disagree": 0}, "on_each_pair's_order": {"agree": 1, "disagree": 0}, "mean_difference": 0.15, "mean_absolute_difference_as_percent_of_the_mean_size": 16.6, "mean_absolute_difference_in_changes_between_members_as_percent_of_their_mean_size": 22.2}}}, {"quantity": "the largest rise on the whole way from the reactants to the products, any desorption included, in eV", "methods_and_checks": ["Plane-wave PAW DFT on slabs in the DFT code, with no zero-point terms. A learned potential proposed the structures, r²SCAN+rVV10 converged them, and any other method is a single point on those. This sort of step missed our check against measurements. Against 4 measured apparent activation energies, of silanes with silica's OH and of water with Al–CH₃, with zero-point terms added, r²SCAN+rVV10 was off by 0.27 eV on average (31% of their mean size), and too low in 2. On the same structures the error was 0.26 eV (30%) in HSE06-D3(BJ), 0.28 eV (33%) in rev-vdW-DF2, 0.48 eV (56%) in RPBE. Of 5 differences over 0.3 eV between those cases, r²SCAN+rVV10 had the right sign in 3, and was off by 0.45 eV (55%) on average. One reference was measured in supercritical CO₂, and one is our slope through two measured rates. No barrier of a metal precursor, or on a nitride, was checked. As a rough test of energies, one molecule's ligand exchanges in r²SCAN+rVV10 released this share of a whole cycle's measured heat, which includes the film's condensation: 72% for Al₂O₃. RPBE has no dispersion term, so can put a state that dispersion binds, as it does a large adsorbed molecule, far too high. The methods' agreement is therefore also counted without it."], "members": [{"member": "hydroxylated monoclinic HfO₂(-111), with 2.3 terminal OH and 2.3 bridging OH per nm²", "note": "Its own record lists a doubt. Its largest rise ends at a product far above its lowest.", "r²SCAN+rVV10": 0.83, "HSE06-D3(BJ)": 0.79, "rev-vdW-DF2": 0.65, "RPBE": 1.86, "ωB97M-V": 1.02}, {"member": "α-cristobalite SiO₂(101) with 4.9 single silanols per nm²", "r²SCAN+rVV10": 1.22, "HSE06-D3(BJ)": 1.25, "rev-vdW-DF2": 1.22, "RPBE": 1.71, "ωB97M-V": 1.32}], "agreement": {"margin": 0.03, "all methods but RPBE": {"on_each_member's_sign": {"agree": 2, "disagree": 0}, "on_each_pair's_order": {"agree": 1, "disagree": 0}}, "all methods": {"on_each_member's_sign": {"agree": 2, "disagree": 0}, "on_each_pair's_order": {"agree": 0, "disagree": 1}}, "HSE06-D3(BJ) against r²SCAN+rVV10": {"on_each_member's_sign": {"agree": 2, "disagree": 0}, "on_each_pair's_order": {"agree": 1, "disagree": 0}, "mean_difference": -0.005, "mean_absolute_difference_as_percent_of_the_mean_size": 3.4, "mean_absolute_difference_in_changes_between_members_as_percent_of_their_mean_size": 17.9}, "rev-vdW-DF2 against r²SCAN+rVV10": {"on_each_member's_sign": {"agree": 2, "disagree": 0}, "on_each_pair's_order": {"agree": 1, "disagree": 0}, "mean_difference": -0.09, "mean_absolute_difference_as_percent_of_the_mean_size": 8.8, "mean_absolute_difference_in_changes_between_members_as_percent_of_their_mean_size": 46.2}, "ωB97M-V against r²SCAN+rVV10": {"on_each_member's_sign": {"agree": 2, "disagree": 0}, "on_each_pair's_order": {"agree": 1, "disagree": 0}, "mean_difference": 0.145, "mean_absolute_difference_as_percent_of_the_mean_size": 14.1, "mean_absolute_difference_in_changes_between_members_as_percent_of_their_mean_size": 23.1}, "RPBE against r²SCAN+rVV10": {"on_each_member's_sign": {"agree": 2, "disagree": 0}, "on_each_pair's_order": {"agree": 0, "disagree": 1}, "mean_difference": 0.76, "mean_absolute_difference_as_percent_of_the_mean_size": 74.1, "mean_absolute_difference_in_changes_between_members_as_percent_of_their_mean_size": 138.5}}}, {"quantity": "the saddle's energy from the gas, in eV", "methods_and_checks": ["Plane-wave PAW DFT on slabs in the DFT code, with no zero-point terms. A learned potential proposed the structures, r²SCAN+rVV10 converged them, and any other method is a single point on those. This sort of step missed our check against measurements. Against 4 measured apparent activation energies, of silanes with silica's OH and of water with Al–CH₃, with zero-point terms added, r²SCAN+rVV10 was off by 0.27 eV on average (31% of their mean size), and too low in 2. On the same structures the error was 0.26 eV (30%) in HSE06-D3(BJ), 0.28 eV (33%) in rev-vdW-DF2, 0.48 eV (56%) in RPBE. Of 5 differences over 0.3 eV between those cases, r²SCAN+rVV10 had the right sign in 3, and was off by 0.45 eV (55%) on average. One reference was measured in supercritical CO₂, and one is our slope through two measured rates. No barrier of a metal precursor, or on a nitride, was checked. As a rough test of energies, one molecule's ligand exchanges in r²SCAN+rVV10 released this share of a whole cycle's measured heat, which includes the film's condensation: 72% for Al₂O₃. RPBE has no dispersion term, so can put a state that dispersion binds, as it does a large adsorbed molecule, far too high. The methods' agreement is therefore also counted without it."], "members": [{"member": "hydroxylated monoclinic HfO₂(-111), with 2.3 terminal OH and 2.3 bridging OH per nm²", "note": "Its own record lists a doubt. Its largest rise ends at a product far above its lowest.", "r²SCAN+rVV10": -1.16, "HSE06-D3(BJ)": -1.34, "rev-vdW-DF2": -0.71, "RPBE": 1.86, "ωB97M-V": -1.04}, {"member": "α-cristobalite SiO₂(101) with 4.9 single silanols per nm²", "r²SCAN+rVV10": 0.02, "HSE06-D3(BJ)": -0.04, "rev-vdW-DF2": 0.18, "RPBE": 1.71, "ωB97M-V": 0.08}], "agreement": {"margin": 0.03, "all methods but RPBE": {"on_each_member's_sign": {"agree": 1, "disagree": 1}, "on_each_pair's_order": {"agree": 1, "disagree": 0}}, "all methods": {"on_each_member's_sign": {"agree": 0, "disagree": 2}, "on_each_pair's_order": {"agree": 0, "disagree": 1}}, "HSE06-D3(BJ) against r²SCAN+rVV10": {"on_each_member's_sign": {"agree": 1, "disagree": 0, "too_close_to_tell": 1}, "on_each_pair's_order": {"agree": 1, "disagree": 0}, "mean_difference": -0.12, "mean_absolute_difference_as_percent_of_the_mean_size": 20.3, "mean_absolute_difference_in_changes_between_members_as_percent_of_their_mean_size": 10.2}, "rev-vdW-DF2 against r²SCAN+rVV10": {"on_each_member's_sign": {"agree": 1, "disagree": 0, "too_close_to_tell": 1}, "on_each_pair's_order": {"agree": 1, "disagree": 0}, "mean_difference": 0.305, "mean_absolute_difference_as_percent_of_the_mean_size": 51.7, "mean_absolute_difference_in_changes_between_members_as_percent_of_their_mean_size": 24.6}, "ωB97M-V against r²SCAN+rVV10": {"on_each_member's_sign": {"agree": 1, "disagree": 0, "too_close_to_tell": 1}, "on_each_pair's_order": {"agree": 1, "disagree": 0}, "mean_difference": 0.09, "mean_absolute_difference_as_percent_of_the_mean_size": 15.3, "mean_absolute_difference_in_changes_between_members_as_percent_of_their_mean_size": 5.1}, "RPBE against r²SCAN+rVV10": {"on_each_member's_sign": {"agree": 0, "disagree": 1, "too_close_to_tell": 1}, "on_each_pair's_order": {"agree": 0, "disagree": 1}, "mean_difference": 2.35, "mean_absolute_difference_as_percent_of_the_mean_size": 399.2, "mean_absolute_difference_in_changes_between_members_as_percent_of_their_mean_size": 112.7}}}, {"quantity": "the adsorption energy, in eV", "methods_and_checks": ["Plane-wave PAW DFT on slabs in the DFT code, with no zero-point terms. A learned potential proposed the structures, r²SCAN+rVV10 converged them, and any other method is a single point on those. This sort of step missed our check against measurements. Against 4 measured apparent activation energies, of silanes with silica's OH and of water with Al–CH₃, with zero-point terms added, r²SCAN+rVV10 was off by 0.27 eV on average (31% of their mean size), and too low in 2. On the same structures the error was 0.26 eV (30%) in HSE06-D3(BJ), 0.28 eV (33%) in rev-vdW-DF2, 0.48 eV (56%) in RPBE. Of 5 differences over 0.3 eV between those cases, r²SCAN+rVV10 had the right sign in 3, and was off by 0.45 eV (55%) on average. One reference was measured in supercritical CO₂, and one is our slope through two measured rates. No barrier of a metal precursor, or on a nitride, was checked. As a rough test of energies, one molecule's ligand exchanges in r²SCAN+rVV10 released this share of a whole cycle's measured heat, which includes the film's condensation: 72% for Al₂O₃. RPBE has no dispersion term, so can put a state that dispersion binds, as it does a large adsorbed molecule, far too high. The methods' agreement is therefore also counted without it."], "members": [{"member": "hydroxylated monoclinic HfO₂(-111), with 2.3 terminal OH and 2.3 bridging OH per nm²", "note": "Its own record lists a doubt. Its largest rise ends at a product far above its lowest.", "r²SCAN+rVV10": -1.75, "HSE06-D3(BJ)": -1.9, "rev-vdW-DF2": -1.27, "RPBE": 1.19, "ωB97M-V": -1.95}, {"member": "α-cristobalite SiO₂(101) with 4.9 single silanols per nm²", "r²SCAN+rVV10": -1.2, "HSE06-D3(BJ)": -1.28, "rev-vdW-DF2": -1.04, "RPBE": 0.27, "ωB97M-V": -1.25}], "agreement": {"margin": 0.03, "all methods but RPBE": {"on_each_member's_sign": {"agree": 2, "disagree": 0}, "on_each_pair's_order": {"agree": 1, "disagree": 0}}, "all methods": {"on_each_member's_sign": {"agree": 0, "disagree": 2}, "on_each_pair's_order": {"agree": 0, "disagree": 1}}, "HSE06-D3(BJ) against r²SCAN+rVV10": {"on_each_member's_sign": {"agree": 2, "disagree": 0}, "on_each_pair's_order": {"agree": 1, "disagree": 0}, "mean_difference": -0.115, "mean_absolute_difference_as_percent_of_the_mean_size": 7.8, "mean_absolute_difference_in_changes_between_members_as_percent_of_their_mean_size": 12.7}, "rev-vdW-DF2 against r²SCAN+rVV10": {"on_each_member's_sign": {"agree": 2, "disagree": 0}, "on_each_pair's_order": {"agree": 1, "disagree": 0}, "mean_difference": 0.32, "mean_absolute_difference_as_percent_of_the_mean_size": 21.7, "mean_absolute_difference_in_changes_between_members_as_percent_of_their_mean_size": 58.2}, "ωB97M-V against r²SCAN+rVV10": {"on_each_member's_sign": {"agree": 2, "disagree": 0}, "on_each_pair's_order": {"agree": 1, "disagree": 0}, "mean_difference": -0.125, "mean_absolute_difference_as_percent_of_the_mean_size": 8.5, "mean_absolute_difference_in_changes_between_members_as_percent_of_their_mean_size": 27.3}, "RPBE against r²SCAN+rVV10": {"on_each_member's_sign": {"agree": 0, "disagree": 2}, "on_each_pair's_order": {"agree": 0, "disagree": 1}, "mean_difference": 2.21, "mean_absolute_difference_as_percent_of_the_mean_size": 149.5, "mean_absolute_difference_in_changes_between_members_as_percent_of_their_mean_size": 267.3}}}, {"quantity": "the reaction energy, in eV", "methods_and_checks": ["Plane-wave PAW DFT on slabs in the DFT code, with no zero-point terms. A learned potential proposed the structures, r²SCAN+rVV10 converged them, and any other method is a single point on those. This sort of step missed our check against measurements. Against 4 measured apparent activation energies, of silanes with silica's OH and of water with Al–CH₃, with zero-point terms added, r²SCAN+rVV10 was off by 0.27 eV on average (31% of their mean size), and too low in 2. On the same structures the error was 0.26 eV (30%) in HSE06-D3(BJ), 0.28 eV (33%) in rev-vdW-DF2, 0.48 eV (56%) in RPBE. Of 5 differences over 0.3 eV between those cases, r²SCAN+rVV10 had the right sign in 3, and was off by 0.45 eV (55%) on average. One reference was measured in supercritical CO₂, and one is our slope through two measured rates. No barrier of a metal precursor, or on a nitride, was checked. As a rough test of energies, one molecule's ligand exchanges in r²SCAN+rVV10 released this share of a whole cycle's measured heat, which includes the film's condensation: 72% for Al₂O₃. RPBE has no dispersion term, so can put a state that dispersion binds, as it does a large adsorbed molecule, far too high. The methods' agreement is therefore also counted without it."], "members": [{"member": "hydroxylated monoclinic HfO₂(-111), with 2.3 terminal OH and 2.3 bridging OH per nm²", "note": "Its own record lists a doubt. Its largest rise ends at a product far above its lowest.", "r²SCAN+rVV10": -2.22, "HSE06-D3(BJ)": -2.4, "rev-vdW-DF2": -1.86, "RPBE": -0.69, "ωB97M-V": -2.29}, {"member": "α-cristobalite SiO₂(101) with 4.9 single silanols per nm²", "r²SCAN+rVV10": -0.92, "HSE06-D3(BJ)": -1.05, "rev-vdW-DF2": -0.91, "RPBE": -0.7, "ωB97M-V": -0.92}], "agreement": {"margin": 0.03, "all methods but RPBE": {"on_each_member's_sign": {"agree": 2, "disagree": 0}, "on_each_pair's_order": {"agree": 1, "disagree": 0}}, "all methods": {"on_each_member's_sign": {"agree": 2, "disagree": 0}, "on_each_pair's_order": {"agree": 0, "disagree": 0, "too_close_to_tell": 1}}, "HSE06-D3(BJ) against r²SCAN+rVV10": {"on_each_member's_sign": {"agree": 2, "disagree": 0}, "on_each_pair's_order": {"agree": 1, "disagree": 0}, "mean_difference": -0.155, "mean_absolute_difference_as_percent_of_the_mean_size": 9.9, "mean_absolute_difference_in_changes_between_members_as_percent_of_their_mean_size": 3.8}, "rev-vdW-DF2 against r²SCAN+rVV10": {"on_each_member's_sign": {"agree": 2, "disagree": 0}, "on_each_pair's_order": {"agree": 1, "disagree": 0}, "mean_difference": 0.185, "mean_absolute_difference_as_percent_of_the_mean_size": 11.8, "mean_absolute_difference_in_changes_between_members_as_percent_of_their_mean_size": 26.9}, "ωB97M-V against r²SCAN+rVV10": {"on_each_member's_sign": {"agree": 2, "disagree": 0}, "on_each_pair's_order": {"agree": 1, "disagree": 0}, "mean_difference": -0.035, "mean_absolute_difference_as_percent_of_the_mean_size": 2.2, "mean_absolute_difference_in_changes_between_members_as_percent_of_their_mean_size": 5.4}, "RPBE against r²SCAN+rVV10": {"on_each_member's_sign": {"agree": 2, "disagree": 0}, "on_each_pair's_order": {"agree": 0, "disagree": 0, "too_close_to_tell": 1}, "mean_difference": 0.875, "mean_absolute_difference_as_percent_of_the_mean_size": 55.7, "mean_absolute_difference_in_changes_between_members_as_percent_of_their_mean_size": 100.8}}}]}